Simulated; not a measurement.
{"formula": "Ba2AuZn4Al3", "space_group": "P-4m2", "property": "optical response and colour of a metal", "method": {"name": "r²SCAN", "program": "dft", "known_error": "In our tests on 21 metals, its reflectance near 633 nm missed the measured one by 4 percentage points in the median, but by 19 to 28 in copper, TiN and AuAl₂, and in an earlier test by 38 in VN."}, "notes": ["The spectrum is that of independent particles, without local fields or spin–orbit coupling. The free electrons' damping isn't calculated, but taken as 0.1 eV. The transitions between bands are smeared by 0.1 eV, and their lifetimes, which would smooth peaks and dips, are left out.", "A reflectance is a flat surface's at normal incidence, and the colour is that of its mirror reflection in daylight. They and ε are means over polarisations. The film is free-standing and has that mean ε, and the sunlight is AM1.5G. The sphere is far smaller than the wavelength, and a value for a range is a mean over photon energy. The dip is the lowest clear local minimum from 390 to 750 nm, and its place is only rough.", "The lowest plasmon is taken as the first energy at which ε₁ rises through zero with an ε₂ under 2, or under 5 if that zero is sharp. The strongest peak of energy loss can lie far higher. Over 8 eV ε₁ often grazes zero, so the plasmon can be many eV wide, and another zero could have counted. Its energy hasn't been tested against measurement."], "structure": {"cell": {"a": 4.573, "c": 10.793}, "sites": [["Ba", "2g", 0, 0.5, 0.2496], ["Au", "1a", 0, 0, 0], ["Zn", "1c", 0.5, 0.5, 0.5], ["Zn", "1d", 0, 0, 0.5], ["Zn", "2g", 0, 0.5, 0.8739], ["Al", "1b", 0.5, 0.5, 0], ["Al", "2g", 0, 0.5, 0.6232]], "relaxed_in": "r²SCAN", "starting_structure": "a calculated one from the Alexandria database"}, "values": {"unscreened_plasma_energy_of_free_electrons_eV": 4.37, "least_unscreened_plasma_energy_over_polarisations_eV": 3.41, "polarisation_of_plasmon_and_onset": "across c", "lowest_plasmon_eV": 10.97, "interband_onset_eV": null, "reflectance_percent": {"450 nm": 52, "550 nm": 58, "633 nm": 63, "650 nm": 63}, "permittivity_at_633_nm": {"ε1": -8.5, "ε2": 20}, "dip_in_reflectance": {"wavelength_nm": 390, "reflectance_percent": 51}, "interband_ε2": {"0.5 eV": 65, "0.75 eV": 45, "1 eV": 33, "1.25 eV": 22, "1.5 eV": 21, "2 eV": 18, "3 eV": 10, "5 eV": 5.3}, "plasmonic_quality_−ε1/ε2_at_633_nm": 0.43, "colour_CIELAB": {"L*": 81, "a*": 3, "b*": 6, "C*": 7}, "sunlight_absorbed_by_an_opaque_piece_percent": 37, "daylight_through_a_10_nm_film_percent": 29, "width_of_hyperbolic_range_eV": 0.0, "absorption_of_a_small_sphere_in_water_um2_per_um3": {"400 to 700 nm": 20, "700 to 1350 nm": 5.5}, "mean_interband_ε2_from_800_to_2500_nm": 34}, "ground_state": {"method": "r²SCAN", "program": "dft", "energy_above_hull_meV_per_atom": 96, "magnetic_order": "none"}, "notes_on_the_results": {"notes": ["The free electrons' plasma energy is 4.37 eV (4.8 across c and 3.4 along c). The plasmon is given for light polarised across c, where the crystal conducts best. With the transitions between bands, the lowest plasmon lies at 10.97 eV, where that polarisation's ε₁ rises through zero and ε₂, with the free electrons' part, is 0.71.", "For light polarised across c, the ε₂ of the transitions between bands is already over 1 at 0.3 eV, the lowest energy that is looked at, so no onset is given. A clear window, in which it stays under 1 just above the plasmon, is looked for only where the plasmon lies under 5 eV.", "At 633 nm, depending on the polarisation, it reflects 65% across c and 60% along c, a contrast of 5 points.", "The absorption of a small sphere of it in water has no strong, clear peak between 0.5 and 5 eV, but rises to 107 μm² per μm³ by 5 eV. The sphere's plasmon needs ε₁ near −3.5 and a small ε₂.", "From 2.55 eV to 3.48 eV, ε₁ is negative for one polarisation and positive for another. But to count as hyperbolic it has to be larger in size than ε₂ in both, and no such range is 0.05 eV wide. Within that stretch it comes nearest at 2.92 eV, where ε is −6.1 + 11i across c and 1.6 + 9.3i along c."]}, "run_times": {"this_property": ["r²SCAN single point with independent-particle optics (10 atoms, 256 k-points, 128-point k-mesh for the optics, 124 bands, k·p interpolation between the k-points): 1.9 min on 4 vCPUs (Intel Xeon)."]}}